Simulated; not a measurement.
{"formula": "BaAgAuGeSe4", "space_group": "C2", "property": "electric field gradients and quadrupole couplings", "method": {"name": "r²SCAN+rVV10", "program": "dft", "known_error": "These runs use's own PAW data, which differ from the ground state's."}, "notes": ["The gradients are for atoms at rest. Vzz is the tensor's principal value of largest size. A coupling is the size of eQVzz/h, for the isotope's tabulated quadrupole moment Q (Stone, IAEA, INDC(NDS)-0833, 2021). A site's number counts its element's sites in the structure's order.", "Spin–orbit coupling is left out, which can move the gradients at and beside Au. In our tests it moved some heavy elements' by next to nothing, and Bi's in Bi₂Se₃ by over half.", "The remaining notes are on the crystal's structure and ground state.", "r²SCAN+rVV10 puts Cu's and Ag's filled d levels too high, so such a compound's gap is typically 0.6 to 1.1 eV too narrow, and can close."], "caution": "Some of these results are doubtful; see the notes after them.", "values": {"sites": {"Ag": {"Vzz_1e21_V_per_m2": -14.4, "asymmetry": 0.03}, "Ba": {"Vzz_1e21_V_per_m2": 5.28, "asymmetry": 0.5, "isotope": "137Ba", "quadrupole_coupling_size_MHz": 30.2, "highest_NQR_line_MHz": 15.7}, "Au": {"Vzz_1e21_V_per_m2": -35.8, "asymmetry": 0.15, "Vzz_axis": "towards a neighbouring Se", "isotope": "197Au", "quadrupole_coupling_size_MHz": 473, "highest_NQR_line_MHz": 238}, "Ge": {"Vzz_1e21_V_per_m2": -2.01, "asymmetry": 0.14, "isotope": "73Ge", "quadrupole_coupling_size_MHz": 9.54, "highest_NQR_line_MHz": 1.59}, "Se1": {"Vzz_1e21_V_per_m2": -28.8, "asymmetry": 0.84}, "Se2": {"Vzz_1e21_V_per_m2": 30.1, "asymmetry": 0.63}}}, "structure": {"cell": {"a": 9.983, "b": 8.336, "c": 6.89, "beta": 131.18}, "sites": [["Ag", "2a", 0, 0, 0], ["Ba", "2b", 0, 0.6793, 0.5], ["Au", "2a", 0, 0.3456, 0], ["Ge", "2b", 0, 0.175, 0.5], ["Se", "4c", 0.1827, 0.3394, 0.8778], ["Se", "4c", 0.1869, 0.0111, 0.4899]], "relaxed_in": "r²SCAN+rVV10", "starting_structure": "a calculated one from the Open Quantum Materials Database"}, "ground_state": {"method": "r²SCAN+rVV10", "program": "dft", "energy_above_hull_meV_per_atom": 9, "magnetic_order": "none"}, "notes_on_the_results": {"notes": ["By Löwdin's projections in the DFT code, Au's d orbitals hold 9.72 electrons, and dxy + dx²−y² − (dxz + dyz)/2 − dz² is +0.17, with z along the axis of Vzz. These counts move charge from anions to cations, so they compare only between sites with like neighbours, and to about 0.03 electron. A positive imbalance makes Vzz more positive, but uneven p orbitals, which aren't counted, often outweigh it.", "The gradient at Au is less sure than the known error says. Those of linear gold(I) were 11 to 38% too small, and those of square-planar gold(III) up to 1.9 mm/s off, most of all where the measured one is near zero.", "Where the asymmetry is near 1, Vzz's sign and axis say little."]}, "run_times": {"this_property": ["r²SCAN+rVV10 single point with electric field gradients (8 atoms, 180 k-points): 34 s on 4 vCPUs (Intel Xeon).", "r²SCAN+rVV10 single point (8 atoms, 180 k-points): 57 s on 4 vCPUs (AMD EPYC).", "Together these used 6.1 vCPU-minutes."]}}